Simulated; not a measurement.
{"formula": "CsTl2BiF6", "space_group": "P2_1/c", "property": "Bader charges", "method": {"name": "r²SCAN, with Bader's analysis of the density", "program": "our DFT code", "known_error": "In our tests on over 100 crystals, our DFT code's and VASP's mean charges of an element differed by 0.01 e in the median, and by about 0.3 e at most, in perchlorates, where our DFT code's match a calculation with all the electrons."}, "notes": ["A Bader charge is not an oxidation state: in a salt it's usually smaller, and in an alloy it also counts how the atoms share the space.", "Our own script averages the atoms' charges, and gives any maximum of the density on a bond between two like atoms of a non-metal or metalloid to those atoms.", "The values leave out spin–orbit coupling.", "The remaining notes are on the crystal's structure and ground state.", "Without spin–orbit coupling, the gap in r²SCAN of a compound of Pb, Bi or Po can be far wider than the real one, as it is in PbTe and Bi₂Te₃.", "With spin–orbit coupling a gap in r²SCAN is usually too narrow, so it needn't be nearer the real one than the gap without."], "values": {"mean_charges_e": {"Cs": 0.92, "Tl": 0.86, "Bi": 2.21, "F": -0.81}, "mean_basin_volumes_Å3": {"Cs": 37.1, "Tl": 31.7, "Bi": 17.8, "F": 17.7}}, "structure": {"cell": {"a": 6.486, "b": 7.34, "c": 11.363, "beta": 123.51}, "sites": [["Cs", "2a", 0, 0, 0], ["Tl", "4e", 0.2207, 0.0364, 0.7314], ["Bi", "2d", 0.5, 0, 0.5], ["F", "4e", 0.1699, 0.1395, 0.4826], ["F", "4e", 0.2327, 0.765, 0.3887], ["F", "4e", 0.4174, 0.1082, 0.2905]], "relaxed_in": "r²SCAN", "starting_structure": "a calculated one from the Alexandria database"}, "ground_state": {"method": "r²SCAN", "program": "our DFT code", "energy_above_hull_meV_per_atom": 43, "magnetic_order": "none"}, "run_times": {"this_property": ["Our DFT code, r²SCAN single point with Bader charges (20 atoms, 96 k-points): 13 s on 16 vCPUs (Intel Xeon)."]}}